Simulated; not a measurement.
{"formula": "Ba2Nb6O15(TeO3)2", "space_group": "C2/m", "property": "Seebeck coefficient against doping and temperature", "of": {"carriers": "holes"}, "method": {"name": "Boltzmann equation at a constant relaxation time, on r²SCAN's bands with spin–orbit coupling", "program": "The DFT code and BoltzTraP2 26.3.1", "known_error": "In our only tests with gaps over 1 eV in r²SCAN, on three oxides and TiCoSb, whose gaps reach 2.2 eV, it fell short of all 14 measured coefficients, typically by a third. Our checks add no k-points between the lines that a note describes, so a value can occasionally be off by several times what they show, above all where many bands cross near an edge, as in a supercell."}, "notes": ["Each mass is that of one parabolic band with as many holes and the same conductivity or Seebeck coefficient.", "While one sign of carrier conducts, the coefficient depends on how the relaxation time changes with energy, and not on its length. The second set of values has scattering in proportion to the density of states, which in doped crystals missed measurements by more, nearly always falling short, and sometimes had the wrong sign.", "Doping only moves the Fermi level in the static crystal's bands, which is crude at 10²¹ per cm³. Phonon drag and polarons are left out, and whether the crystal can be so doped or so heated isn't calculated.", "The remaining notes are on the crystal's structure and ground state.", "The gap in r²SCAN is typically 20 to 30% too narrow, by our tests."], "caution": "Some of these results are doubtful; see the notes after them.", "values": {"net_doping_per_cm3": [1e+18, 1e+19, 1e+20, 1e+21], "seebeck_coefficient_microvolt_per_K": {"300 K": [701, 503, 310, 142], "600 K": [779, 580, 382, 186], "900 K": [809, 610, 412, 213]}, "seebeck_coefficient_with_scattering_by_density_of_states_microvolt_per_K": {"300 K": [618, 420, 228, 90], "600 K": [732, 534, 338, 157], "900 K": [779, 580, 383, 190]}, "seebeck_coefficient_by_axis_microvolt_per_K": {"best conducting": {"300 K": [717, 519, 325, 152], "600 K": [782, 584, 386, 186], "900 K": [800, 602, 403, 200]}, "second": {"300 K": [671, 473, 280, 118], "600 K": [767, 569, 372, 184], "900 K": [825, 627, 429, 238]}, "third": {"300 K": [679, 482, 289, 109], "600 K": [788, 589, 393, 211], "900 K": [877, 679, 482, 296]}}, "conductivity_over_relaxation_time_1e18_per_ohm_m_s": {"300 K": [0.0069, 0.069, 0.66, 5.5], "600 K": [0.005, 0.05, 0.49, 4.5], "900 K": [0.004, 0.04, 0.4, 3.8]}, "conductivity_over_relaxation_time_by_axis_1e18_per_ohm_m_s": {"best conducting": {"300 K": [0.014, 0.14, 1.3, 12], "600 K": [0.011, 0.11, 1.1, 10], "900 K": [0.0086, 0.086, 0.85, 8.0]}, "second": {"300 K": [0.0066, 0.065, 0.62, 4.2], "600 K": [0.0039, 0.039, 0.38, 3.3], "900 K": [0.0032, 0.032, 0.32, 3.0]}, "third": {"300 K": [0.00057, 0.0057, 0.054, 0.41], "600 K": [0.00036, 0.0036, 0.036, 0.32], "900 K": [0.00036, 0.0036, 0.035, 0.35]}}, "fermi_level_below_the_valence_band_top_eV": {"300 K": [-0.14, -0.08, -0.02, 0.05], "600 K": [-0.36, -0.24, -0.12, 0.02], "900 K": [-0.58, -0.4, -0.22, -0.03]}, "conductivity_mass_in_electron_masses": {"300 K": [4.1, 4.1, 4.2, 5.2], "600 K": [5.6, 5.7, 5.7, 6.2], "900 K": [7.0, 7.0, 7.0, 7.5]}, "seebeck_mass_in_electron_masses": {"300 K": [5.0, 5.0, 5.1, 5.7], "600 K": [4.5, 4.5, 4.5, 4.3], "900 K": [3.8, 3.8, 3.8, 3.6]}, "highest_power_factor_over_relaxation_time_1e10_W_per_m_K2_s": {"300 K": 11, "600 K": 16, "900 K": 17}, "doping_at_that_power_factor_per_cm3": {"300 K": 8e+20, "600 K": 1e+21, "900 K": 1e+21}, "seebeck_coefficient_at_that_power_factor_microvolt_per_K": {"300 K": 155, "600 K": 186, "900 K": 213}, "gap_of_these_bands_eV": 2.73}, "structure": {"cell": {"a": 16.757, "b": 5.705, "c": 9.645, "beta": 96.78}, "sites": [["Ba", "4i", 0.1393, 0, 0.5285], ["Nb", "4i", 0.0982, 0, 0.9155], ["Nb", "4i", 0.3234, 0, 0.8308], ["Nb", "4i", 0.4808, 0, 0.3369], ["Te", "4i", 0.2746, 0, 0.2493], ["O", "2a", 0, 0, 0], ["O", "4h", 0, 0.2788, 0.5], ["O", "4i", 0.2095, 0, 0.8496], ["O", "4i", 0.358, 0, 0.3975], ["O", "4i", 0.4183, 0, 0.7209], ["O", "8j", 0.0659, 0.2408, 0.7788], ["O", "8j", 0.145, 0.2489, 0.0535], ["O", "8j", 0.2183, 0.2407, 0.331]], "relaxed_in": "r²SCAN", "starting_structure": "a measured one from the Crystallography Open Database"}, "ground_state": {"method": "r²SCAN", "program": "dft", "energy_above_hull_meV_per_atom": 0, "magnetic_order": "none"}, "notes_on_the_results": {"notes": ["The bands have a gap of 2.73 eV, against a gap of 2.74 eV without spin–orbit coupling.", "Within 0.3 eV of their top, the valence bands have maxima at the zone-boundary point k = (1, 0, −0.5) (one valley), at the zone-boundary point k = (1, 0, 0) (one valley, 0.21 eV lower) and at the zone-boundary point k = (1, 0, −0.5) (one valley, 0.23 eV lower). Here k is in the reciprocal axes of the conventional cell. Valleys with a barrier of under 15 meV between them count as one. Where two bands cross, the interpolation can make the crossing look like a valley.", "The sums count the calculated bands' states within 1.2 eV of the band edges, with BoltzTraP2's limit on the Fermi function's argument (fd._FD_XMAX) set to 60. For the second set, our script finds the mean squared velocity at each energy in bins of 0.005 meV, on up to eight randomly shifted k-meshes.", "BoltzTraP2 interpolated the bands from 2,433 k-points that symmetry leaves distinct, and misses further points near the edges by about 1 meV. The crystal's lattice planes lie up to 9.6 Å apart, so each k-point near a band edge was put on a line of 16 across the zone, at right angles to those planes. As a check, the sums were repeated with lines of half as many, and with a Fourier series that is smoother from one line to the next, each time with other random shifts. That changes the given tables of Seebeck coefficients and conductivities by 1% or less, with a coefficient's size taken as at least 86 μV/K and at most 500.", "The values without an axis are for grains of all orientations side by side. In so low a symmetry the axes are the conductivity's principal ones, which are found anew at each doping and temperature. It can conduct under 5% as well along the third as it does at best, so the coefficient there is of little use.", "The highest power factor is sought among the dopings of 10¹⁷ to 10²¹ per cm³ that give the coefficient the carriers' own sign, and leave the Fermi level within 0.5 eV of the gap. At 600 and 900 K it is still rising at one of those limits."]}, "run_times": {"this_property": ["r²SCAN+SOC single point with band energies, 5 runs (31 atoms, 24 k-points): from 37 s (bands at 33 k-points) to 2.9 min (bands at 94 k-points) on 16 vCPUs, summing to 9.7 min.", "r²SCAN+SOC single point with band energies, 13 runs (31 atoms, 24 k-points): from 2.6 min (bands at 158 k-points) to 7.2 min (bands at 157 k-points) on 16 vCPUs (Intel Xeon), summing to 65 min.", "BoltzTraP2, band interpolation and Boltzmann transport, 3 runs (31 atoms, 24 bands): from 39 s (1,229 irreducible k-points) to 64 s (2,433 irreducible k-points) on 4 vCPUs, summing to 2.5 min.", "BoltzTraP2, band interpolation and search for valleys (31 atoms, 24 bands, 395 irreducible k-points): 3 s on 4 vCPUs (AMD EPYC).", "Together these used 20 vCPU-hours."]}}